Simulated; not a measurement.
{"formula": "NiV2O6", "space_group": "P4_2/mnm", "property": "Bader charges", "method": {"name": "r²SCAN+U (U = 2.4 eV on Ni and 1 eV on V), with Bader's analysis of the density", "program": "our DFT code", "known_error": "In our tests on over 100 crystals, our DFT code's and VASP's mean charges of an element differed by 0.01 e in the median, and by about 0.3 e at most, in perchlorates, where our DFT code's match a calculation with all the electrons."}, "notes": ["A Bader charge is not an oxidation state: in a salt it's usually smaller, and in an alloy it also counts how the atoms share the space.", "Our own script averages the atoms' charges, and gives any maximum of the density on a bond between two like atoms of a non-metal or metalloid to those atoms.", "The remaining notes are on the crystal's structure and ground state.", "In our tests on oxides of divalent Mn or Ni, the gap in r²SCAN with a U was mostly too narrow, by up to 1.8 eV.", "r²SCAN+U can choose the wrong magnetic order, or give one to a crystal that really has none."], "caution": "The crystal's structure or ground state is in some doubt; see the notes after the results.", "values": {"mean_charges_e": {"Ni": 1.41, "V": 2.41, "O": -1.04}, "mean_basin_volumes_Å3": {"Ni": 8.3, "V": 6.1, "O": 11.3}}, "structure": {"cell": {"a": 4.558, "c": 8.483}, "sites": [["Ni", "2a", 0, 0, 0], ["V", "4e", 0, 0, 0.3286], ["O", "4f", 0.315, 0.315, 0], ["O", "8j", 0.2956, 0.2956, 0.3191]], "relaxed_in": "r²SCAN+U (U = 2.4 eV on Ni and 1 eV on V)", "starting_structure": "a calculated one from the Open Quantum Materials Database"}, "ground_state": {"method": "r²SCAN+U", "program": "our DFT code", "energy_above_hull_meV_per_atom": 95, "magnetic_order": "antiferromagnetic"}, "notes_on_the_results": {"notes": ["The remaining notes are on the crystal's structure and ground state.", "Another structure of this formula, a measured one (COD 2002496) in space group P-1, lies 94 meV per atom below the crystal."]}, "run_times": {"this_property": ["Our DFT code, r²SCAN+U single point with Bader charges (36 atoms, 96 k-points, spin-polarised): 87 s on 16 vCPUs (AMD EPYC)."]}}